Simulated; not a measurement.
{"formula": "Zr2PdAu", "space_group": "P4/mmm", "property": "relaxed structure and formation energy", "method": {"name": "r²SCAN", "program": "our DFT code", "known_error": "On alloys and other crystals with few anions or none in our tests, it missed measured formation enthalpies by 0.05 eV per atom and volumes by 1.5% on average. Its competing phases and elements may have used any of our builds. Put on one zero, their energies agreed within 0.13 meV per atom in nine of ten, but about one magnetic run in fifty ended in another state."}, "notes": ["A learned potential took the relaxation's first steps, and DFT finished it. No distortion of lower symmetry was looked for, except any that an order of spins or orbitals brings, so the crystal may be unstable against one.", "The values with spin–orbit coupling rest on a further run, with no atom moved. All the others leave it out. In our tests on six compounds, our DFT code and VASP differed by 0.01 eV per atom on average in the coupling's effect on the formation energy.", "The hull is built from a list of measured and predicted phases of these elements, in the same method. Most of those were relaxed by a learned potential and then loosely by DFT, which in a few left the potential's cell as it was.", "In our tests the cohesive energies of 22 transition metals missed by 0.4 eV per atom on average, and a compound carries its elements' errors in proportion.", "The states at the Fermi level are averaged over about 0.1 eV.", "The formation energy is relative to ω-Zr (lower in r²SCAN than its usual form), fcc Pd (ferromagnetic in r²SCAN, unlike the real metal; the moments lower that metal by about 10 meV per Pd atom) and fcc Au."], "structure": {"cell": {"a": 4.337, "c": 4.006}, "sites": [["Zr", "2e", 0, 0.5, 0.5], ["Pd", "1a", 0, 0, 0], ["Au", "1c", 0.5, 0.5, 0]], "relaxed_in": "r²SCAN", "before_relaxation": {"source": "a calculated one from the Alexandria database", "space_group": "P4/mmm", "cell": {"a": 4.437, "c": 3.922}, "sites": [["Zr", "2e", 0, 0.5, 0.5], ["Pd", "1a", 0, 0, 0], ["Au", "1c", 0.5, 0.5, 0]]}}, "values": {"formation_energy_eV_per_atom": -0.548, "energy_above_hull_meV_per_atom": 91, "cohesive_energy_eV_per_atom": 5.27, "band_gap_eV": 0.0, "states_at_fermi_level_per_eV_per_atom": 0.94, "unenhanced_sommerfeld_coefficient_mJ_per_K2_per_mol_of_atoms": 2.22, "density_g_per_cm3": 10.71, "volume_Å3_per_atom": 18.84, "magnetic_order": "none", "formation_energy_with_spin_orbit_eV_per_atom": -0.569, "band_gap_with_spin_orbit_eV": 0.0, "states_at_fermi_level_with_spin_orbit_per_eV_per_atom": 0.96, "dimensions_of_bonding": 3, "is_polar": false, "nearest_neighbours_Å": {"Zr–Au": 2.95, "Zr–Pd": 2.95}, "neighbours": {"Zr": "4 Pd at 2.95 Å, 4 Au at 2.95 Å and 4 Zr at 3.07 Å [cuboctahedron]", "Pd": "8 Zr at 2.95 Å and 4 Au at 3.07 Å [cuboctahedron]", "Au": "8 Zr at 2.95 Å and 4 Pd at 3.07 Å [cuboctahedron]"}, "lowest_mixture_of_other_formulas": [{"formula": "ZrAu", "space_group": "P4/nmm", "share_of_atoms": 0.5, "formation_energy_eV_per_atom": -0.599, "structure_is_by_analogy": true}, {"formula": "ZrPd", "space_group": "Cmcm", "share_of_atoms": 0.5, "formation_energy_eV_per_atom": -0.68, "structure_is_from": "the Materials Project"}], "energy_above_that_mixture_meV_per_atom": 91}, "notes_on_the_results": {"notes": ["Another structure of this formula, one built by analogy with a form of Er₂PtAu, in space group Pmc2_1, lies 71 meV per atom below the crystal. That structure has a formation energy of −0.619 eV per atom and 19.7 Å³ per atom, and is listed with 8 atoms in its primitive cell. On its own mesh of k-points, that structure's gap is zero in r²SCAN.", "No lower state came from starting with parallel or opposed spins. The first, coarse run had moments, which died in the relaxation."]}, "run_times": {"relaxation_and_ground_state": ["The learned potential PET-MAD, first guess at the structure, which DFT may not use (4 atoms): 18 s on 4 vCPUs (Intel Xeon).", "Our DFT code, r²SCAN single point, 10 runs: from 4 s (4 atoms, 384 k-points, light settings) to 14 s (8 atoms, 192 k-points, spin-polarised, light settings) on 4 vCPUs, summing to 86 s.", "Our DFT code, r²SCAN relaxation, 2 runs (4 atoms, 490 k-points, spin-polarised): 11 s (6 steps) and 16 s (7 steps) on 4 vCPUs.", "Our DFT code, r²SCAN relaxation (4 atoms, 2,662 k-points, 6 steps): 12 s on 16 vCPUs (Intel Xeon).", "Our DFT code, r²SCAN single point with band energies (4 atoms, 588 k-points, bands at 270 k-points): 7 s on 4 vCPUs (AMD EPYC).", "Our DFT code, r²SCAN single point with density of states (4 atoms, 2,000 k-points): 9 s on 4 vCPUs (AMD EPYC).", "Our DFT code, r²SCAN+SOC single point with density of states (4 atoms, 2,000 k-points): 22 s on 16 vCPUs (Intel Xeon).", "Together these used 19 vCPU-minutes."]}}